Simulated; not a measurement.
{"material": "amorphous Hf₇₉Ti₁₂Zr₉ oxide", "nominal_atomic_percent": {"Hf": 26.33, "O": 66.67, "Ti": 4.0, "Zr": 3.0}, "how_its_cells_were_made": "The learned potential PET-MAD-S 1.6 cooled 6 melts of about 100 atoms (starting temperature 3900 to 4500 K) at 87 to 270 K/ps, with its pressure corrected to DFT's, to 45% of their starting temperature, and then to 300 K in a few ps. VASP, in r²SCAN+rVV10 without spin, then relaxed each glass's atoms and volume at 0 K. Springs kept the hot anions from pairing. So fast a quench leaves more disorder than a real glass has, and the composition may really crystallise or unmix.", "cell": "Number 4 of 6. One cell's values scatter about the glass's.", "atoms_in_the_cell": {"Hf": 26, "O": 66, "Ti": 4, "Zr": 3}, "structure": {"method": "A learned potential's quench, last relaxed in r²SCAN+rVV10 by our DFT code.", "cubic_cell_side_angstrom": 10.62, "positions_angstrom": {"Hf": [[2.12, 3.68, 6.63], [10.28, 3.54, 1.26], [4.29, 8.82, 6.09], [0.81, 8.81, 4.32], [7.67, 8.48, 4.37], [1.48, 8.93, 9.4], [1.46, 0.17, 6.78], [5.38, 2.95, 8.42], [6.7, 7.86, 9.36], [4.98, 5.26, 0.55], [0.35, 5.16, 8.72], [4.9, 2.75, 5.16], [8.0, 6.04, 1.45], [6.69, 0.68, 3.46], [9.68, 7.86, 7.48], [10.11, 0.79, 10.07], [1.01, 6.5, 1.4], [5.41, 6.13, 3.73], [0.26, 5.65, 4.68], [3.16, 0.42, 3.35], [2.58, 3.04, 10.35], [2.54, 3.62, 3.13], [7.3, 0.25, 7.25], [4.39, 10.49, 8.9], [7.54, 5.64, 6.65], [9.0, 9.19, 1.42]], "O": [[0.81, 2.15, 0.3], [0.66, 9.08, 7.45], [1.31, 7.13, 3.32], [4.05, 6.84, 6.04], [4.24, 4.41, 3.88], [7.33, 9.59, 2.62], [2.59, 9.53, 5.15], [7.67, 7.88, 0.5], [6.01, 1.86, 6.7], [4.45, 6.77, 2.02], [0.48, 2.47, 3.11], [6.29, 2.67, 3.74], [3.39, 8.35, 8.1], [1.67, 3.38, 8.63], [5.71, 9.55, 7.44], [3.42, 0.2, 7.16], [1.05, 4.8, 0.08], [4.74, 6.95, 10.01], [9.85, 0.47, 1.69], [1.93, 4.66, 4.9], [8.84, 4.32, 2.48], [8.71, 2.45, 0.21], [0.82, 4.81, 2.59], [9.04, 6.0, 8.03], [6.15, 1.12, 1.56], [5.56, 9.31, 10.17], [9.09, 1.05, 8.07], [6.93, 5.7, 10.26], [1.09, 0.39, 8.83], [4.92, 0.66, 4.49], [5.63, 8.14, 4.62], [7.39, 6.81, 3.28], [6.42, 4.8, 5.17], [6.27, 5.01, 2.1], [0.14, 4.44, 6.69], [9.25, 5.01, 0.13], [0.86, 2.06, 6.53], [4.21, 4.48, 9.37], [8.17, 7.52, 6.07], [9.6, 3.54, 8.78], [8.56, 1.59, 3.65], [4.14, 9.67, 2.41], [8.16, 8.95, 8.29], [7.07, 4.09, 8.02], [6.36, 3.22, 10.31], [4.18, 3.74, 6.87], [3.91, 1.83, 9.44], [0.08, 10.61, 5.18], [0.36, 7.18, 9.08], [9.56, 8.91, 3.49], [7.44, 10.33, 5.33], [8.98, 5.22, 5.01], [0.16, 7.35, 5.69], [2.23, 7.69, 0.41], [2.93, 2.26, 4.8], [8.2, 10.55, 10.56], [3.04, 1.93, 2.1], [2.14, 5.61, 7.71], [1.32, 10.28, 2.97], [3.3, 4.31, 1.24], [10.52, 9.44, 10.53], [6.14, 6.64, 7.75], [3.06, 9.92, 10.29], [9.82, 7.18, 1.56], [8.53, 2.83, 6.01], [6.26, 1.01, 9.0]], "Ti": [[7.07, 1.36, 0.12], [10.34, 0.88, 3.4], [9.81, 2.66, 7.17], [7.94, 4.1, 9.69]], "Zr": [[8.02, 3.59, 4.15], [3.96, 6.33, 8.0], [4.1, 8.52, 0.84]]}}, "density": {"method": "The volume that VASP's r²SCAN+rVV10 gave after the learned potential's quench.", "known_error": "It was 4% from the measured density (root mean square) in 45 oxide glasses and dense films.", "g_per_cm3": 8.54}, "thermal_conductivity": {"method": "Calculated by the harmonic theory of Allen and Feldman, in r²SCAN+rVV10 without spin, by our plane-wave PAW DFT code. That relaxed the cell's atoms again at its volume, to 0.003 eV/Å, and found its force constants by perturbation theory, at 500 eV and Γ. They were interpolated to 4×4×4 wavevectors, with the long-ranged forces of the Born charges. A mode's diffusivity sums its couplings to the others by the heat flux, and we gave that sum's delta function a Gaussian's standard deviation of 1.2 meV, which is four spacings of the lower half of the modes. The modes have Bose–Einstein statistics, and the structure is frozen at every temperature. Anharmonicity, the long free paths of sound waves, any electrons' heat and a film's interfaces are left out.", "known_error": "It usually reads low, and it failed its check on films. For about 55 bulk oxide glasses at room temperature, it gave a median 0.8 of the measured value, and 0.65 to 1.1 for eight in ten. About a quarter of those were measured as diffusivities, which we multiplied by our own heat capacities. For 19 oxide and nitride films the median was 0.8 too, but that range was 0.5 to 1.6, and it predicted the changes between one laboratory's films no better than assuming none. In–Zn and In–Ga–Zn oxides read 0.45 to 0.75, and no oxide of Hf or Zr could be checked. Other temperatures are nearly unchecked, and the cold values can be much lower still, as Si₃N₄'s was at 100 K.", "at_300_k_w_per_m_k": 0.874, "along_x_y_and_z_at_300_k_w_per_m_k": [0.853, 0.888, 0.882], "by_temperature_w_per_m_k": {"100 K": 0.409, "150 K": 0.576, "200 K": 0.707, "250 K": 0.804, "300 K": 0.874, "400 K": 0.963, "500 K": 1.01, "600 K": 1.04}}, "dielectric_response": {"method": "Perturbation theory in r²SCAN+rVV10 by our DFT code, on a shifted 2×2×2 mesh, with the ions' part from the harmonic modes at Γ. One soft mode can dominate that part in a cell.", "known_error": "These weren't themselves checked against measurements. In 356 oxide cells both constants were a median 2% above those of a method in VASP, whose static constant erred by about 25% against measured oxides. That one was 1.6 to 1.8 times too high for five of nine films with much La or Zr, and only 0.4 to 0.6 of the four highest measured constants, those of Nb₂O₅, SrTa₂O₆, LaLuO₃ and a bismuth borate.", "electronic_dielectric_constant": 4.54, "static_dielectric_constant": 21.1, "mean_born_charges_e": {"Hf": 5.08, "O": -2.51, "Ti": 4.49, "Zr": 5.19}}, "notes_on_the_results": {"remarks": ["1 of the 6 melts showed Bragg peaks at first, and ended amorphous only when cooled again, faster."]}, "run_times": ["r²SCAN+rVV10 relaxation, perturbation theory with a field and Allen–Feldman sums in our DFT code (99 atoms): 795 s on 16 vCPUs (AMD EPYC)."]}